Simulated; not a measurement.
{"formula": "BaHo2CuO5", "space_group": "Pnma", "property": "a calculation that gave no result", "of": "the electronic and static permittivities, Born charges and optical vibrations at Γ", "method": {"name": "the dielectric response, starting from the crystal as relaxed in r²SCAN", "program": "our DFT code", "in_general": "Perturbation theory gives the electronic permittivity and, except in most magnets, the Born charges. Where it can't take the ground state's functional, another stands in. Harmonic vibrations give the ions' part. Against measurements, r²SCAN's electronic permittivity was typically 5% off (HSE06's 2%), at worst 31% high or 66% low, and the top frequency 3%. Across 120 crystals, r²SCAN's static permittivity was typically 4% off below 20, and 21% above. Our DFT code gives the electrons' response and force constants. A repeat uses VASP. Our own scripts take slopes where runs give only forces or Berry phases, impose symmetry and sum rules, find the modes, and apply Gonze and Lee's formulas.", "caveats": ["Our PAW files hold the 4f electrons of Ho in the core, as those of a trivalent ion, so its 4f moments and levels are left out unless a method treats that shell by name."]}, "notes": ["Its times may leave out other runs that it had begun."], "structure": {"cell": {"a": 12.1, "b": 5.634, "c": 7.106}, "sites": [["Ba", "4c", 0.0951, 0.25, 0.0695], ["Ho", "4c", 0.2121, 0.25, 0.6152], ["Ho", "4c", 0.4258, 0.25, 0.8973], ["Cu", "4c", 0.3392, 0.25, 0.2839], ["O", "4c", 0.3994, 0.25, 0.5827], ["O", "8d", 0.0676, 0.5062, 0.6638], ["O", "8d", 0.2277, 0.0041, 0.3561]], "relaxed_in": "r²SCAN", "starting_structure": "a measured one from the Crystallography Open Database"}, "notes_on_the_results": {"notes": ["It was stopped before it finished."]}, "run_times": {"this_calculation": ["Our DFT code, r²SCAN finite-difference Γ-point phonons with their ground state, unfinished (72 atoms, 16 k-points, spin-polarised): 5.5 h on 16 vCPUs (AMD EPYC)."]}}